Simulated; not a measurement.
{"material": "amorphous Zr₀.₉Ti₀.₁O₂ on Si", "family": "amorphous insulators on silicon, germanium and other cubic channels", "design": {"channel": "Si", "host": "Zr", "guest": "Ti", "share": 0.1, "nitrogen": 0}, "what": "band alignment of amorphous Zr₀.₉Ti₀.₁O₂ and Si(001), as the mean of 10 stacks", "method": "A stack is periodic, with two abrupt interfaces on Si(001), and has no native oxide, interlayer, hydrogen or fixed charge. The insulator has just enough extra anions to take the electrons of the faces' cut bonds. The insulator was melted and quenched between the faces by the learned potential PET-MAD, with every mass set to 25 u, under restraints that keep the channel whole, its back bonds free of anions, the anions apart and the film unpolarised. Then r²SCAN relaxed it for up to about eight steps at one k-point, with the channel's inner planes held, and lined up the two sides by the potentials at their atoms. The insulator's edges are medians over 6 cells of the glass alone, which PET-MAD quenched and r²SCAN relaxed. They are from PBE0 with 1/ε∞ of exact exchange, in one snapshot of PET-MAD's zero-point and 300 K vibrations. The channel's edges are HSE06's at r²SCAN's lattice, with the valence edge raised as spin–orbit coupling raises r²SCAN's. The code is our DFT code, but for the channel's lattice and spin–orbit shift and the glass's ε∞, which are VASP's. The optical permittivity is from r²SCAN in VASP.", "check_against_measurements": {"summary": "This method failed its check, against internal photoemission from one group on 12 channels and photoemission from seven groups on silicon. Between channels, a change in the insulator's conduction edge over the channel's valence edge was 0.68 eV off (root mean square), where 0.5 was allowed and predicting no change gives 0.70. A change of insulator was 0.69 eV off for electrons, against 0.64, and 0.87 for holes, against 0.92. Without silica, both were about twice as far off as predicting no change. Against internal photoemission, the conduction edges of insulators other than silica lay 0.5 eV too low on silicon, on average, and 0.5 eV too high on germanium. Barriers for holes were 0.7 eV too high on average, and Al₂O₃'s and HfO₂'s on silicon 0.9 to 2.3 eV too high. Nine of the alloy channels weren't compared, SiGe among them. The channel's gap, which the barrier for electrons subtracts, is unchecked, as are the density, the permittivity and the bonds.", "properties": {}}, "caveats": ["The potential feels no long-range field, and it sets where the ions near the interface end up, and so the interface's dipole. Melting eight pairs again in r²SCAN moved their mean barriers by up to 0.7 eV, and the standard errors leave that out.", "A stack has a gap if r²SCAN gives it over 0.3 eV at its one k-point. The others are averaged in, and the mean is unsound if they are the majority.", "By our own rule, a cell is partly crystallised if its cations' strongest Bragg peak is over half a perfect crystal's. Glassy ones have 0.15 to 0.4 of it, and some lie between.", "The hybrid's gaps of these glasses can miss those of real films by about 2 eV either way. Silica's is 9.9 eV against a measured 8.9 (Afanas'ev and Stesmans, 2000)."], "why_null": "On silicon, melts by this potential put the conduction edges of Al₂O₃, AlN and ZrO₂ 0.9 to 1.7 eV below those from internal photoemission, so such melts' barriers are left null where the cations are mostly Al or mostly Zr.", "against_photoemission": "This very pair wasn't compared. In the check's ZrO₂ on Si, the insulator's conduction edge over the channel's valence edge is 0.57 eV below the median of 3 series of measurements (whose values span 1.0 eV), and the barrier for holes is 0.30 eV above the median of 3 series of measurements (whose values span 0.6 eV). This design may miss by another amount.", "percent_of_stacks_with_a_gap": 100.0, "channel_gap_ev": 1.117, "values": {"electron_barrier_ev": null, "hole_barrier_ev": null, "insulator_gap_ev": 5.526, "density_g_cm3": 5.157, "optical_permittivity": 4.598}, "standard_errors_of_sampling": {"electron_barrier_ev": null, "hole_barrier_ev": null, "insulator_gap_ev": 0.1, "density_g_cm3": 0.04, "optical_permittivity": 0.024}, "standard_deviation_between_stacks_ev": 0.196, "with_the_glass_edges_from": {"r2scan": {"electron_barrier_ev": null, "hole_barrier_ev": null}, "hse06": {"electron_barrier_ev": null, "hole_barrier_ev": null}, "dielectric_dependent_pbe0_at_rest": {"electron_barrier_ev": null, "hole_barrier_ev": null}}, "partly_crystallised_but_counted_with_the_rest": {"stacks": "0 of 10", "cells_of_the_glass": "0 of 6"}, "definitions": "The barrier for holes is the channel's valence edge less the insulator's, and that for electrons is the insulator's conduction edge less the channel's. By our own rule, the glass's valence edge passes over one filled level for every 20 anions, which in oxides usually puts it 0.2 to 0.7 eV under the highest, and with nitrogen can put it further. Its conduction edge passes over up to as many empty levels that are spread over fewer than ten atoms.", "run_times": ["r²SCAN and HSE06 on the channel's crystal in our DFT code (8 atoms): 26 s on 16 vCPUs (Intel Xeon).", "melt, quench and vibrations of the glass with PET-MAD, 6 runs (99 atoms): 1,673 to 2,534 s each on 4 vCPUs (AMD EPYC, Intel Xeon).", "r²SCAN relaxation of the glass in our DFT code, 6 runs (99 atoms): 88 to 442 s each on 16 vCPUs (AMD EPYC, Intel Xeon).", "levels of the glass in our DFT code, once with HSE06 and twice with dielectric-dependent PBE0, 6 runs (99 atoms): 208 to 513 s each on 16 vCPUs (AMD EPYC, Intel Xeon).", "melt and quench of the insulator on the channel with PET-MAD, 10 runs (215 atoms): 408 to 1,411 s each on 16 vCPUs (AMD EPYC, Intel Xeon).", "r²SCAN relaxation of the stack in our DFT code, 10 runs (215 atoms): 114 to 451 s each on 16 vCPUs (AMD EPYC, Intel Xeon)."]}